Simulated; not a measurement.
{"material": "P6/mmm ScB₂(10-11) on Cmcm NiB(010)", "family": "joints between two conductors", "design": {"substrate": "NiB", "film": "ScB2", "fit": 1}, "method": "One abrupt interface between two stoichiometric slabs in vacuum, at 0 K, with the film strained to the substrate. Indices are on the axes of each space group's standard setting. Each crystal was relaxed beforehand in r²SCAN+rVV10 in VASP. The learned potential PET-MAD ranked its faces and endings, and with D3 chose the arrangement, and but for magnetic metals and some other magnets set the film's thinning and inner displacements and each slab's far face, which DFT holds as they are. r²SCAN+rVV10 in our DFT code (PAW, 480 eV, dipole correction) relaxed up to 6 Å on each side of the interface, and the same atoms of each slab alone, for up to three pairs of endings. The values are those of the pair with the highest work of separation less the cost of its two cuts, which is the potential's less what the bare slabs gain in DFT.", "check_against_measurements": {"summary": "The works were compared with published values for 30 pairs. The 6 pairs of solid elements, whose values rest on estimated surface energies, were 0.27 J/m² off (root mean square), but the 24 of a metal on a carbide, nitride or boride, mostly measured as liquid drops and then raised by 28% (the median by which the solid metals' calculated surface energies exceed their liquids' measured surface tensions), were 1.3 J/m² too high on average, and their differences hardly beat predicting none (1.15 against 1.26 J/m²). The work functions of 41 faces, nearly all of elements, were 0.31 eV off, and 0.11 eV too low on average. Works between other compounds, and the distance, are unchecked. About a fifth of the library was added after this comparison: most of its magnets, ordered alloys and semimetals, every crystal of over 24 atoms, and those with Pr, Nd or a noble gas.", "properties": {"work of separation": {"bar": "missed, with an error in a change of 1.18 J/m², against a bar of 0.45 and 1.44 for predicting no change", "least_change_taken_as_resolved": "1.45 J/m²"}, "contact potential": {"bar": "missed, with an error in a change of 0.41 eV, against a bar of 0.30 and 0.82 for predicting no change", "least_change_taken_as_resolved": "0.45 eV"}}}, "warnings": ["Nothing tests how far the two crystals would react in time, or whether this interface could be grown. Other faces, endings or oxygen contents can give very different values."], "caution": "Some of these results are doubtful; see the notes after them.", "substrate": {"formula": "NiB", "space_group": "Cmcm", "lattice_lengths_A": [2.908, 7.304, 2.959], "face": "(010)", "cells_in_the_ending": 1, "outer_planes_before_relaxing": "Ni, B at 0.6 Å, B at 1.6 Å, Ni at 2.1 Å", "on_the_relaxed_bare_face": "each element's outermost atom lies at a depth of 0.0 Å for Ni and 0.4 Å for B", "bare_work_function_eV": 5.17}, "film": {"formula": "ScB2", "space_group": "P6/mmm", "lattice_lengths_A": [3.143, 3.143, 3.53], "face": "(10-11)", "cells_in_the_ending": 1, "outer_planes_before_relaxing": "B, Sc at 0.4 Å, B at 0.7 Å, B at 2.2 Å", "on_the_relaxed_bare_face": "each element's outermost atom lies at a depth of 0.0 Å for B and 0.1 Å for Sc", "note": "The lattice lengths are the unstrained crystal's, and the bare levels the strained film's.", "bare_work_function_eV": 3.79}, "fit": "3 cells of ScB₂(10-11) on 5 of NiB(010), with [01-1-1] along [201], in 43.0 Å² and 114 atoms; the film is strained by +3.4% and −1.0% in the plane and −0.2% along its normal", "values": {"work_of_separation_J_per_m2": 3.43, "shortest_distance_across_A": 1.79, "contact_potential_eV": -1.37}, "standard_errors": {}, "definitions": {"work_of_separation_J_per_m2": "The energy to part the interface into two relaxed slabs, with the film still strained.", "shortest_distance_across_A": "The shortest distance between an atom of the substrate and one of the film.", "contact_potential_eV": "The film's work function less the substrate's, on the bare faces that join."}, "search": ["the learned potential PET-MAD, with D3's dispersion, relaxed 32 placings, and has a work of separation of 3.90 J/m² for this one", "NiB ends, before relaxing and in one cell of its face, in Ni, B at 0.6 Å, B at 1.6 Å, Ni at 2.1 Å", "ScB₂ ends, before relaxing and in one cell of its face, in B, Sc at 0.4 Å, B at 0.7 Å, B at 2.2 Å"], "other_endings": [], "bonding": "shortest distance across 1.79 Å (B–B, the film's atom first); contacts within 1.17 times their covalent radii and 0.7 Å of both atoms' shortest: B–B 4.6 per nm² at 1.79–1.84 Å, B–Ni 23.2 per nm² at 2.06–2.35 Å, Sc–B 9.3 per nm² at 2.36–2.85 Å, Sc–Ni 9.3 per nm² at 2.59–2.69 Å", "structure": {"cell_A": [[-5.816, 2.959, 0.0], [-2.908, -5.918, 0.0], [0.0, 0.0, 35.84]], "symbols": "Ni B B Ni Ni B B Ni Ni B B Ni Ni B B Ni Ni B B Ni Ni B B Ni Ni B B Ni Ni B B Ni Ni B B Ni Ni B B Ni Ni B B Ni Ni B B Ni Ni B B Ni Ni B B Ni Ni B B Ni B Sc B B Sc B B Sc B B Sc B B Sc B B Sc B B Sc B B Sc B B Sc B B Sc B B Sc B B Sc B B Sc B B Sc B B Sc B B Sc B B Sc B B Sc B", "substrate_atoms": 60, "positions_from_the_learned_potential_A": [[-2.91, -2.22, 6.87], [-4.36, -0.74, 7.28], [-4.36, -2.22, 8.31], [-5.82, -0.74, 8.92], [-4.36, -2.22, 10.41], [-5.82, -0.74, 10.97], [-5.81, -2.23, 11.98], [-4.35, -0.8, 12.54], [-2.77, -2.21, 14.11], [-4.21, -0.8, 14.64], [-4.26, -2.36, 15.55], [-5.6, -0.83, 16.02], [-2.91, 0.74, 6.87], [-7.27, -3.7, 7.28], [-4.36, 0.74, 8.31], [-5.82, 2.22, 8.92], [-4.36, 0.74, 10.41], [-5.82, 2.22, 10.97], [-5.81, 0.73, 11.97], [-7.29, -3.69, 12.5], [-2.98, 0.77, 13.98], [-7.34, -3.63, 14.6], [-4.32, 0.76, 15.59], [-5.84, 2.17, 16.02], [-5.81, 0.74, 6.87], [-1.45, -0.74, 7.28], [-1.45, -2.22, 8.31], [-2.91, -0.74, 8.92], [-1.46, -2.22, 10.41], [-2.91, -0.74, 10.97], [-2.9, -2.23, 11.99], [-1.46, -0.73, 12.5], [-5.79, 0.7, 14.01], [-1.5, -0.55, 14.53], [-1.88, -1.48, 15.88], [-2.33, 0.41, 16.3], [-2.91, -5.18, 6.87], [-4.36, -3.7, 7.28], [-4.36, -5.18, 8.31], [-5.82, -3.7, 8.92], [-1.46, 0.74, 10.41], [-5.82, -3.7, 10.97], [-2.92, 0.74, 11.95], [-4.36, -3.68, 12.57], [-2.95, -5.16, 13.97], [-4.52, -3.9, 14.75], [-4.18, -3.74, 16.51], [-6.33, -3.29, 16.45], [-5.81, -2.22, 6.87], [-7.27, -0.74, 7.28], [-7.27, -2.22, 8.31], [-2.91, -3.7, 8.92], [-7.27, -2.22, 10.41], [-2.91, -3.7, 10.97], [-2.92, -5.16, 11.95], [-7.25, -0.73, 12.53], [-5.86, -2.3, 14.04], [-7.21, -0.71, 14.58], [-7.51, -2.04, 15.59], [-2.1, -3.27, 16.52], [-6.2, -1.24, 28.97], [-2.74, -3.35, 28.86], [-6.14, 0.42, 28.52], [-4.99, 0.81, 27.04], [-6.45, -1.32, 26.63], [-3.03, -3.46, 26.34], [-1.96, -3.1, 24.89], [-5.32, 0.7, 24.54], [-6.76, -1.44, 24.18], [-5.68, -1.07, 22.75], [-2.26, -3.19, 22.4], [-5.63, 0.59, 22.04], [-2.62, -4.97, 20.64], [-5.99, -1.16, 20.26], [-2.58, -3.3, 19.93], [-1.53, -2.97, 18.51], [-2.88, -5.12, 18.17], [-6.34, -1.3, 17.86], [-1.35, -1.24, 28.97], [-3.71, -0.39, 28.86], [-1.29, 0.42, 28.52], [-3.05, -5.11, 27.04], [-1.6, -1.32, 26.63], [-4.0, -0.5, 26.34], [-2.93, -0.14, 24.89], [-3.39, -5.22, 24.54], [-1.92, -1.44, 24.18], [-0.83, -1.07, 22.75], [-3.23, -0.24, 22.4], [-3.69, -5.34, 22.05], [-3.59, -2.0, 20.62], [-1.14, -1.18, 20.22], [-3.54, -0.34, 19.89], [-2.42, 0.05, 18.5], [-3.9, -2.03, 18.11], [-1.49, -1.31, 17.65], [-5.23, -4.2, 28.97], [-7.59, -3.35, 28.86], [-5.17, -2.54, 28.52], [-4.02, -2.15, 27.04], [-5.48, -4.28, 26.63], [-4.97, 2.46, 26.34], [-6.81, -3.1, 24.89], [-4.36, -2.26, 24.54], [-5.79, -4.4, 24.18], [-4.71, -4.03, 22.75], [-7.11, -3.2, 22.4], [-4.66, -2.36, 22.05], [-4.55, 0.95, 20.63], [-5.0, -4.13, 20.3], [-7.41, -3.32, 19.93], [-6.3, -2.93, 18.57], [-4.82, 0.84, 18.12], [-5.2, -4.2, 17.92]], "relaxed_positions_A": [[-2.91, -2.22, 6.87], [-4.36, -0.74, 7.28], [-4.36, -2.22, 8.31], [-5.82, -0.74, 8.92], [-4.36, -2.22, 10.41], [-5.82, -0.74, 10.97], [-5.82, -2.22, 11.98], [-4.36, -0.78, 12.55], [-2.8, -2.2, 14.1], [-4.18, -0.79, 14.69], [-4.26, -2.39, 15.56], [-5.59, -0.85, 16.04], [-2.91, 0.74, 6.87], [-7.27, -3.7, 7.28], [-4.36, 0.74, 8.31], [-5.82, 2.22, 8.92], [-4.36, 0.74, 10.41], [-5.82, 2.22, 10.97], [-5.81, 0.74, 11.98], [-7.29, -3.69, 12.52], [-2.99, 0.76, 13.99], [-7.34, -3.62, 14.63], [-4.34, 0.77, 15.62], [-5.84, 2.2, 16.06], [-5.81, 0.74, 6.87], [-1.45, -0.74, 7.28], [-1.45, -2.22, 8.31], [-2.91, -0.74, 8.92], [-1.46, -2.22, 10.41], [-2.91, -0.74, 10.97], [-2.9, -2.22, 11.98], [-1.46, -0.71, 12.52], [-5.79, 0.71, 14.03], [-1.48, -0.57, 14.55], [-1.84, -1.52, 15.89], [-2.35, 0.37, 16.34], [-2.91, -5.18, 6.87], [-4.36, -3.7, 7.28], [-4.36, -5.18, 8.31], [-5.82, -3.7, 8.92], [-1.46, 0.74, 10.41], [-5.82, -3.7, 10.97], [-2.92, 0.74, 11.96], [-4.37, -3.69, 12.58], [-2.94, -5.15, 13.99], [-4.5, -3.93, 14.76], [-4.22, -3.77, 16.53], [-6.33, -3.3, 16.49], [-5.81, -2.22, 6.87], [-7.27, -0.74, 7.28], [-7.27, -2.22, 8.31], [-2.91, -3.7, 8.92], [-7.27, -2.22, 10.41], [-2.91, -3.7, 10.97], [-2.91, -5.16, 11.96], [-7.26, -0.71, 12.55], [-5.87, -2.29, 14.06], [-7.21, -0.69, 14.6], [-7.5, -2.05, 15.6], [-2.09, -3.27, 16.55], [-6.21, -1.25, 29.02], [-2.76, -3.37, 28.92], [-6.15, 0.41, 28.58], [-5.01, 0.8, 27.1], [-6.46, -1.34, 26.69], [-3.05, -3.47, 26.4], [-1.98, -3.11, 24.94], [-5.34, 0.68, 24.59], [-6.78, -1.45, 24.24], [-5.7, -1.08, 22.8], [-2.27, -3.21, 22.44], [-5.65, 0.58, 22.09], [-2.62, -4.98, 20.68], [-5.99, -1.18, 20.31], [-2.59, -3.3, 19.97], [-1.52, -2.98, 18.56], [-2.87, -5.11, 18.19], [-6.32, -1.29, 17.92], [-1.37, -1.25, 29.02], [-3.73, -0.41, 28.92], [-1.31, 0.41, 28.58], [-3.07, -5.12, 27.1], [-1.62, -1.34, 26.69], [-4.02, -0.51, 26.4], [-2.95, -0.15, 24.94], [-3.4, -5.23, 24.59], [-1.94, -1.45, 24.24], [-0.85, -1.08, 22.8], [-3.24, -0.25, 22.44], [-3.7, -5.35, 22.1], [-3.6, -2.01, 20.67], [-1.14, -1.2, 20.26], [-3.54, -0.36, 19.95], [-2.42, 0.03, 18.55], [-3.88, -2.05, 18.12], [-1.48, -1.31, 17.68], [-5.24, -4.21, 29.02], [-7.61, -3.37, 28.92], [-5.19, -2.55, 28.58], [-4.04, -2.16, 27.1], [-5.49, -4.3, 26.69], [-4.99, 2.45, 26.4], [-6.83, -3.11, 24.94], [-4.37, -2.28, 24.59], [-5.81, -4.41, 24.24], [-4.73, -4.04, 22.8], [-7.12, -3.21, 22.44], [-4.67, -2.38, 22.1], [-4.56, 0.94, 20.67], [-5.01, -4.15, 20.32], [-7.42, -3.33, 19.97], [-6.3, -2.93, 18.61], [-4.8, 0.84, 18.14], [-5.2, -4.22, 17.96]], "largest_force_eV_per_A": 0.026}, "notes_on_the_results": {"warnings": ["The joined cell has rearranged, moving an atom of B in NiB by 1.7 Å, and another search could end elsewhere.", "The crystals have begun to react or mix, and the values include that. These atoms have lost at least half of their shortest bonds to their own crystal, and are bonded to the other: 1 B of NiB (from B to B)."]}, "run_times": ["structure search with the learned potential PET-MAD and D3 (114 atoms): 255 s on 16 vCPUs (AMD EPYC).", "r²SCAN+rVV10 relaxation of a slab in our DFT code, 3 runs (54 to 114 atoms): 97 to 277 s each on 16 vCPUs (AMD EPYC, Intel Xeon).", "r²SCAN+rVV10 single point of a slab in our DFT code, 3 runs (54 to 114 atoms): 33 to 419 s each on 16 vCPUs (AMD EPYC, Intel Xeon)."]}